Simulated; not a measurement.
{"formula": "BaSrNb4O12", "space_group": "P4/mmm", "property": "Seebeck coefficient against doping and temperature", "of": {"carriers": "holes"}, "method": {"name": "Boltzmann equation at a constant relaxation time, on r²SCAN's bands with spin–orbit coupling", "program": "The DFT code and BoltzTraP2 26.3.1", "known_error": "In our only tests with gaps over 1 eV in r²SCAN, on three oxides and TiCoSb, whose gaps reach 2.2 eV, it fell short of all 14 measured coefficients, typically by a third."}, "notes": ["BoltzTraP2 interpolated the bands from 248 k-points that symmetry leaves distinct, and misses further points near the edges by about 1 meV.", "Each mass is that of one parabolic band with as many holes and the same conductivity or Seebeck coefficient.", "The values without an axis are for grains of all orientations side by side.", "While one sign of carrier conducts, the coefficient depends on how the relaxation time changes with energy, and not on its length. The second set of values has scattering in proportion to the density of states, which in doped crystals missed measurements by more, nearly always falling short, and sometimes had the wrong sign.", "Doping only moves the Fermi level in the static crystal's bands, which is crude at 10²¹ per cm³. Phonon drag and polarons are left out, and whether the crystal can be so doped or so heated isn't calculated.", "The remaining notes are on the crystal's structure and ground state.", "The gap in r²SCAN is typically 20 to 30% too narrow, by our tests."], "caution": "Some of these results are doubtful; see the notes after them.", "structure": {"cell": {"a": 5.622, "c": 7.949}, "sites": [["Ba", "1a", 0, 0, 0], ["Sr", "1d", 0.5, 0.5, 0.5], ["Nb", "4i", 0, 0.5, 0.252], ["O", "2e", 0, 0.5, 0.5], ["O", "2f", 0, 0.5, 0], ["O", "8r", 0.2518, 0.2518, 0.2546]], "relaxed_in": "r²SCAN", "starting_structure": "a calculated one from the Materials Project"}, "values": {"net_doping_per_cm3": [1e+18, 1e+19, 1e+20, 1e+21], "seebeck_coefficient_microvolt_per_K": {"300 K": [763, 565, 367, 173], "600 K": [822, 623, 425, 226], "900 K": [848, 650, 451, 252]}, "seebeck_coefficient_with_scattering_by_density_of_states_microvolt_per_K": {"300 K": [728, 530, 335, 159], "600 K": [807, 609, 411, 216], "900 K": [840, 644, 446, 248]}, "seebeck_coefficient_by_axis_microvolt_per_K": {"a": {"300 K": [762, 563, 366, 172], "600 K": [821, 622, 424, 226], "900 K": [848, 650, 452, 252]}, "c": {"300 K": [766, 568, 370, 175], "600 K": [823, 624, 426, 227], "900 K": [847, 649, 451, 251]}}, "conductivity_over_relaxation_time_1e18_per_ohm_m_s": {"300 K": [0.013, 0.13, 1.3, 12], "600 K": [0.012, 0.12, 1.2, 12], "900 K": [0.011, 0.11, 1.1, 11]}, "conductivity_over_relaxation_time_by_axis_1e18_per_ohm_m_s": {"a": {"300 K": [0.013, 0.13, 1.3, 13], "600 K": [0.012, 0.12, 1.2, 12], "900 K": [0.011, 0.11, 1.1, 11]}, "c": {"300 K": [0.012, 0.12, 1.2, 12], "600 K": [0.012, 0.12, 1.2, 11], "900 K": [0.011, 0.11, 1.1, 10]}}, "fermi_level_below_the_valence_band_top_eV": {"300 K": [-0.16, -0.1, -0.04, 0.03], "600 K": [-0.38, -0.26, -0.14, -0.01], "900 K": [-0.61, -0.43, -0.25, -0.06]}, "conductivity_mass_in_electron_masses": {"300 K": [2.2, 2.2, 2.2, 2.3], "600 K": [2.4, 2.4, 2.4, 2.4], "900 K": [2.6, 2.6, 2.6, 2.7]}, "seebeck_mass_in_electron_masses": {"300 K": [8.1, 8.1, 8.0, 7.5], "600 K": [6.3, 6.3, 6.3, 6.0], "900 K": [5.2, 5.2, 5.2, 4.9]}, "highest_power_factor_over_relaxation_time_1e10_W_per_m_K2_s": {"300 K": 37, "600 K": 60, "900 K": 67}, "doping_at_that_power_factor_per_cm3": {"300 K": 1e+21, "600 K": 1e+21, "900 K": 1e+21}, "seebeck_coefficient_at_that_power_factor_microvolt_per_K": {"300 K": 173, "600 K": 226, "900 K": 252}, "gap_of_these_bands_eV": 1.84}, "ground_state": {"method": "r²SCAN", "program": "dft", "energy_above_hull_meV_per_atom": 86, "magnetic_order": "none"}, "notes_on_the_results": {"notes": ["The bands have a gap of 1.84 eV, against a gap of 1.88 eV without spin–orbit coupling.", "Within 0.3 eV of their top, the valence bands have maxima at Γ (one valley, shared by 2 bands), at Γ (one valley, shared by 2 bands, 0.02 eV lower) and at M (one valley, 0.04 eV lower). Valleys with a barrier of under 15 meV between them count as one.", "The highest power factor is sought among the dopings of 10¹⁷ to 10²¹ per cm³ that give the coefficient the carriers' own sign, and leave the Fermi level within 0.5 eV of the gap. At 300, 600 and 900 K it is still rising at one of those limits."]}, "run_times": {"this_property": ["r²SCAN+SOC single point with band energies, 3 runs (18 atoms, 36 k-points): from 8 s (bands at 24 k-points) to 80 s (bands at 96 k-points) on 16 vCPUs, summing to 2.7 min.", "BoltzTraP2, band interpolation and Boltzmann transport (18 atoms, 14 bands, 248 irreducible k-points): 5 s on 4 vCPUs (Intel Xeon).", "BoltzTraP2, band interpolation and search for valleys (18 atoms, 14 bands, 248 irreducible k-points): 2 s on 4 vCPUs (Intel Xeon).", "Together these used 43 vCPU-minutes."]}}